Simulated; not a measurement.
{"formula": "U2RhIn8", "space_group": "P4/mmm", "property": "orbital make-up of the electronic states", "method": {"name": "r²SCAN, with Löwdin's projections of the states", "program": "our DFT code", "known_error": "In our tests on 61 crystals, our DFT code and VASP agreed within 0.05 eV on a centre and 1 point on a share nine times in ten, but another choice of orbitals often changes a share by 10 to 60% of itself, and typically moves a centre by 0.1 eV, or by 0.3 for an early metal's d and 0.7 for a metal's p."}, "notes": ["Our DFT code projects the states on free atoms' orbitals, made orthogonal by Löwdin's method, and our own script averages over energy, so counts and shares are approximate.", "A shell's centre is the mean energy of the middle 80% of its filled states, over all its element's atoms, and its marks are the means around their 10% and 90% points. Its count includes its share of the bonds, so a formally empty shell has one too.", "Energies are from the Fermi level, and states are counted down to −12 eV, or −17 for U 6d, In 5s and In 5p. A shell may have gaps between its marks, so its centre is a mean and needn't be a level. Weight in a distant band can pull a mark far out, and the centre too.", "In reality the 5f states of U are much changed by spin–orbit coupling and by correlation, which are left out, so their figures are only a rough guide.", "Densities of states are of both spins, and are converged to about 5%, except beside narrow peaks and in dips. Those at the Fermi level are averaged over about 0.1 eV, so beside a steep edge they take in its tail.", "The rest of the states lies in shells that aren't named, such as most elements' outer s, or in no orbital, as between the atoms. Most metals' empty p shells aren't projected on, so their neighbours' counts and shares take in part of that weight.", "The d shell of U is wide enough to take in part of the neighbours' states, so its weight in the filled states and at the Fermi level can be too high.", "These states are calculated without spin–orbit coupling, which would split In 5p.", "The remaining notes are on the crystal's structure and ground state.", "A partly filled 5f shell has several states in r²SCAN, and a calculation can end in one that is up to 0.1 eV per atom above the lowest, with another gap and another ranking of the magnetic orders. In our tests, r²SCAN's volumes for metals with moments on uranium ran from 4% too small to 7% too large.", "DFT can miss strong correlation in the 5f bands of uranium, so the real states at the Fermi level may be quite different.", "r²SCAN can give a metal moments that are too large, or that the real one lacks, and can choose the wrong order."], "caution": "The crystal's structure or ground state is in some doubt; see the notes after the results.", "values": {"filled_shells": {"U 6d": {"electrons_per_atom": 3.0, "centre_eV": -2.58, "lower_mark_eV": -6.3, "upper_mark_eV": -0.6}, "U 5f": {"electrons_per_atom": 2.9, "centre_eV": -0.83, "lower_mark_eV": -1.5, "upper_mark_eV": -0.4}, "Rh 4d": {"electrons_per_atom": 8.4, "centre_eV": -2.49, "lower_mark_eV": -4.1, "upper_mark_eV": -1.2}, "In 5s": {"electrons_per_atom": 1.0, "centre_eV": -5.65, "lower_mark_eV": -8.3, "upper_mark_eV": -2.6}, "In 5p": {"electrons_per_atom": 1.8, "centre_eV": -3.05, "lower_mark_eV": -7.1, "upper_mark_eV": -0.8}}, "states_at_the_fermi_level_per_eV_per_atom": 0.41, "mean_states_per_eV_per_atom_in_ranges_from_the_fermi_level": {"−1.5 to 0 eV": 0.79, "−0.3 to 0 eV": 0.37, "0 to 0.3 eV": 0.42, "0 to 1.5 eV": 0.88}, "shares_at_the_fermi_level_percent": {"In 5p": 36, "U 5f": 26, "U 6d": 19, "Rh 4d": 8, "In 5s": 8, "the rest": 3}, "states_at_the_fermi_level_per_eV_per_atom_of_its_element": {"U 6d": 0.42, "U 5f": 0.59, "Rh 4d": 0.37, "In 5s": 0.044, "In 5p": 0.2}}, "structure": {"cell": {"a": 4.634, "c": 12.2}, "sites": [["U", "2g", 0, 0, 0.3083], ["Rh", "1a", 0, 0, 0], ["In", "2e", 0, 0.5, 0.5], ["In", "2h", 0.5, 0.5, 0.3068], ["In", "4i", 0, 0.5, 0.1214]], "relaxed_in": "r²SCAN", "starting_structure": "a calculated one from the Materials Project"}, "ground_state": {"method": "r²SCAN", "program": "our DFT code", "energy_above_hull_meV_per_atom": 0, "magnetic_order": "antiferromagnetic"}, "notes_on_the_results": {"notes": ["Within 1.5 eV of the Fermi level the density of states, per eV and atom and averaged over about 0.1 eV, is highest (1.38) at +1.15 eV. Within 1.5 eV of the Fermi level it is lowest (0.34) at −0.20 eV.", "The remaining notes are on the crystal's structure and ground state.", "The ground state's moments on uranium are the spins alone, without the orbital moments that spin–orbit coupling brings. The real moments on uranium, and their order, may be quite different, and in many such metals they vanish."]}, "run_times": {"this_property": ["Our DFT code, r²SCAN single point with density of states (22 atoms, 6×6×6 k-mesh, 11×11×11 k-mesh for the density of states, spin-polarised): 2.0 min on 16 vCPUs (AMD EPYC)."]}}